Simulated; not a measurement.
{"formula": "Pd8AuSe2", "space_group": "Cm", "property": "orbital make-up of the electronic states", "method": {"name": "r²SCAN, with Löwdin's projections of the states", "program": "our DFT code", "known_error": "In our tests on 61 crystals, our DFT code and VASP agreed within 0.05 eV on a centre and 1 point on a share nine times in ten, but another choice of orbitals often changes a share by 10 to 60% of itself, and typically moves a centre by 0.1 eV, or by 0.3 for an early metal's d and 0.7 for a metal's p."}, "notes": ["Our DFT code projects the states on free atoms' orbitals, made orthogonal by Löwdin's method, and our own script averages over energy, so counts and shares are approximate.", "A shell's centre is the mean energy of the middle 80% of its filled states, over all its element's atoms, and its marks are the means around their 10% and 90% points. Its count includes its share of the bonds, so a formally empty shell has one too.", "Energies are from the Fermi level, and states are counted down to −12 eV, or −17 for Se 4p. A shell may have gaps between its marks, so its centre is a mean and needn't be a level. Weight in a distant band can pull a mark far out, and the centre too.", "Densities of states are of both spins, and are converged to about 5%, except beside narrow peaks and in dips. Those at the Fermi level are averaged over about 0.1 eV, so beside a steep edge they take in its tail.", "The rest of the states lies in shells that aren't named, such as most elements' outer s, or in no orbital, as between the atoms. Most metals' empty p shells aren't projected on, so their neighbours' counts and shares take in part of that weight.", "These states are calculated without spin–orbit coupling, which would split Au 5d and Se 4p."], "values": {"filled_shells": {"Pd 4d": {"electrons_per_atom": 9.3, "centre_eV": -2.59, "lower_mark_eV": -4.9, "upper_mark_eV": -0.9}, "Au 5d": {"electrons_per_atom": 9.8, "centre_eV": -3.71, "lower_mark_eV": -4.9, "upper_mark_eV": -1.3}, "Se 4p": {"electrons_per_atom": 4.1, "centre_eV": -5.73, "lower_mark_eV": -7.0, "upper_mark_eV": -1.4}}, "states_at_the_fermi_level_per_eV_per_atom": 0.61, "mean_states_per_eV_per_atom_in_ranges_from_the_fermi_level": {"−1.5 to 0 eV": 1.34, "−0.3 to 0 eV": 0.61, "0 to 0.3 eV": 0.51, "0 to 1.5 eV": 0.41}, "shares_at_the_fermi_level_percent": {"Pd 4d": 63, "Se 4p": 18, "Au 5d": 3, "the rest": 16}, "states_at_the_fermi_level_per_eV_per_atom_of_its_element": {"Pd 4d": 0.53, "Au 5d": 0.21, "Se 4p": 0.59}}, "structure": {"cell": {"a": 6.934, "b": 12.521, "c": 4.837, "beta": 122.53}, "sites": [["Pd", "2a", 0, 0, 0], ["Pd", "2a", 0.2316, 0, 0.6986], ["Pd", "4b", 0.1082, 0.3842, 0.7386], ["Pd", "4b", 0.3994, 0.1982, 0.0613], ["Pd", "4b", 0.4292, 0.3257, 0.5753], ["Au", "2a", 0.6605, 0, 0.2782], ["Se", "4b", 0.1932, 0.1594, 0.3556]], "relaxed_in": "r²SCAN", "starting_structure": "a calculated one from the Alexandria database"}, "ground_state": {"method": "r²SCAN", "program": "our DFT code", "energy_above_hull_meV_per_atom": 53, "magnetic_order": "none"}, "notes_on_the_results": {"notes": ["Within 1.5 eV of the Fermi level the density of states, per eV and atom and averaged over about 0.1 eV, is highest (2.05) at −1.00 eV. Within 1.5 eV of the Fermi level it is lowest (0.19) at the upper end of that range."]}, "run_times": {"this_property": ["Our DFT code, r²SCAN single point with density of states (11 atoms, 8×8×8 k-mesh, 15×15×15 k-mesh for the density of states): 2.4 min on 16 vCPUs (AMD EPYC)."]}}